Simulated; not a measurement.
{"material": "amorphous Ba₀.₈Be₀.₂O₁ on GaN", "family": "amorphous insulators on GaN and silicon carbide", "design": {"channel": "GaN", "host": "Ba", "guest": "Be", "share": 0.2, "nitrogen": 0}, "what": "one periodic stack of amorphous Ba₀.₈Be₀.₂O₁ and GaN(0001), with two interfaces", "formula": "Ba40Be10Ga120H18N120O59", "method": "Quenched from the melt with the learned potential PET-MAD, and partly relaxed in r²SCAN with the channel's inner planes held. The barriers use this stack's line-up, HSE06 edges for the channel, and dielectric-dependent PBE0 edges for the vibrating glass. The channel is two mirrored halves, whose backs are capped with hydrogen and face each other across a gap.", "check_against_measurements": {"summary": "Barriers for holes were compared with 18 photoemission values from three groups, mostly of simple oxides on GaN. A change of insulator within one group's values was 0.63 eV off, against 1.03 eV for predicting no change, but among the metal oxides alone it was hardly better than predicting no change. Barriers for electrons failed the same check (1.6 eV off, no better than no change), and oxynitrides, the interface's own dipole and the other properties are unchecked.", "properties": {"barrier for holes": {"bar": "missed, with an error in a change of 0.63 eV, where 0.5 was allowed and predicting no change gives 1.03", "least_change_taken_as_resolved": "0.65 eV"}}, "failed": {"barrier for electrons": "an error in a change of 1.63 eV, against a bar of 0.50 and 1.60 for predicting no change"}}, "known_limit": "Against 12 measured cases on GaN and SiC, ten of this method's conduction edges were within about 0.8 eV, as often high as low. MgO's was about 3 eV too low, and that of an oxide of Al and Ti 1.5 eV too high. So a change in the barrier for electrons between insulators was no better than predicting none.", "caveats": ["By our own rule, a cell is partly crystallised if its cations' strongest Bragg peak is over half a perfect crystal's. Glassy ones have 0.15 to 0.4 of it, and some lie between.", "The hybrid's gaps of these glasses can miss those of real films by about 2 eV either way. Silica's is 9.9 eV against a measured 8.9 (Afanas'ev and Stesmans, 2000), and MgO's barriers on GaN are 2.3 eV for holes and 0.1 for electrons, against a measured 1.2 and 2.8 (Supardan and colleagues, 2019)."], "quench_ps": 13.8, "partly_crystallised": false, "strongest_bragg_peak_of_the_cations": 0.219, "barriers_ev": {"electrons": 1.065, "holes": -0.213}, "r2scan_gap_at_one_k_point_ev": 1.168, "largest_force_left_ev_angstrom": 0.196, "structure_from_learned_potential": {"lattice_angstrom": [[9.567, 5.524, 0.0], [-9.567, 5.524, 0.0], [0.0, 0.0, 51.887]], "sites_fractional": [["Ga", 0.0016, 0.5165, 0.544], ["Ga", 0.1769, 0.8558, 0.5397], ["Ga", 0.0002, 0.9964, 0.5314], ["Ga", 0.172, 0.3356, 0.5415], ["Ga", 0.3319, 0.6605, 0.5436], ["Ga", 0.3187, 0.145, 0.5404], ["Ga", 0.4953, 0.4945, 0.5419], ["Ga", 0.6669, 0.8307, 0.5314], ["Ga", 0.5051, 0.9988, 0.5428], ["Ga", 0.6642, 0.3319, 0.5437], ["Ga", 0.8345, 0.6804, 0.5422], ["Ga", 0.8414, 0.1711, 0.5434], ["N", 0.1732, 0.6792, 0.5306], ["N", 0.3488, 0.0024, 0.5259], ["N", 0.1647, 0.1667, 0.5272], ["N", 0.3342, 0.5006, 0.5279], ["N", 0.4984, 0.8289, 0.5289], ["N", 0.4905, 0.3233, 0.5306], ["N", 0.6628, 0.6609, 0.5275], ["N", 0.834, 0.0011, 0.5272], ["N", 0.673, 0.168, 0.5302], ["N", 0.8293, 0.5061, 0.5304], ["N", 0.0022, 0.8312, 0.5263], ["N", 0.0049, 0.3434, 0.5308], ["Ga", 0.1675, 0.6676, 0.492], ["Ga", 0.3356, 0.0004, 0.4896], ["Ga", 0.1698, 0.1703, 0.4894], ["Ga", 0.334, 0.5009, 0.4909], ["Ga", 0.4955, 0.8327, 0.4904], ["Ga", 0.4995, 0.3318, 0.4919], ["Ga", 0.666, 0.6624, 0.4897], ["Ga", 0.8334, 0.0029, 0.4886], ["Ga", 0.667, 0.1671, 0.4921], ["Ga", 0.8328, 0.4998, 0.4921], ["Ga", 0.0, 0.8297, 0.489], ["Ga", 0.001, 0.3357, 0.4921], ["N", 0.0, 0.5, 0.4784], ["N", 0.1667, 0.8333, 0.4784], ["N", 0.0, 0.0, 0.4784], ["N", 0.1667, 0.3333, 0.4784], ["N", 0.3333, 0.6667, 0.4784], ["N", 0.3333, 0.1667, 0.4784], ["N", 0.5, 0.5, 0.4784], ["N", 0.6667, 0.8333, 0.4784], ["N", 0.5, 0.0, 0.4784], ["N", 0.6667, 0.3333, 0.4784], ["N", 0.8333, 0.6667, 0.4784], ["N", 0.8333, 0.1667, 0.4784], ["Ga", 0.0, 0.5, 0.4406], ["Ga", 0.1667, 0.8333, 0.4406], ["Ga", 0.0, 0.0, 0.4406], ["Ga", 0.1667, 0.3333, 0.4406], ["Ga", 0.3333, 0.6667, 0.4406], ["Ga", 0.3333, 0.1667, 0.4406], ["Ga", 0.5, 0.5, 0.4406], ["Ga", 0.6667, 0.8333, 0.4406], ["Ga", 0.5, 0.0, 0.4406], ["Ga", 0.6667, 0.3333, 0.4406], ["Ga", 0.8333, 0.6667, 0.4406], ["Ga", 0.8333, 0.1667, 0.4406], ["N", 0.1667, 0.6667, 0.4283], ["N", 0.3333, 1.0, 0.4283], ["N", 0.1667, 0.1667, 0.4283], ["N", 0.3333, 0.5, 0.4283], ["N", 0.5, 0.8333, 0.4283], ["N", 0.5, 0.3333, 0.4283], ["N", 0.6667, 0.6667, 0.4283], ["N", 0.8333, 1.0, 0.4283], ["N", 0.6667, 0.1667, 0.4283], ["N", 0.8333, 0.5, 0.4283], ["N", 0.0, 0.8333, 0.4283], ["N", 1.0, 0.3333, 0.4283], ["Ga", 0.1667, 0.6667, 0.3906], ["Ga", 0.3333, 1.0, 0.3906], ["Ga", 0.1667, 0.1667, 0.3906], ["Ga", 0.3333, 0.5, 0.3906], ["Ga", 0.5, 0.8333, 0.3906], ["Ga", 0.5, 0.3333, 0.3906], ["Ga", 0.6667, 0.6667, 0.3906], ["Ga", 0.8333, 1.0, 0.3906], ["Ga", 0.6667, 0.1667, 0.3906], ["Ga", 0.8333, 0.5, 0.3906], ["Ga", 0.0, 0.8333, 0.3906], ["Ga", 1.0, 0.3333, 0.3906], ["N", 0.0, 0.5, 0.3782], ["N", 0.1667, 0.8333, 0.3782], ["N", 0.0, 0.0, 0.3782], ["N", 0.1667, 0.3333, 0.3782], ["N", 0.3333, 0.6667, 0.3782], ["N", 0.3333, 0.1667, 0.3782], ["N", 0.5, 0.5, 0.3782], ["N", 0.6667, 0.8333, 0.3782], ["N", 0.5, 0.0, 0.3782], ["N", 0.6667, 0.3333, 0.3782], ["N", 0.8333, 0.6667, 0.3782], ["N", 0.8333, 0.1667, 0.3782], ["Ga", 0.0, 0.5, 0.3405], ["Ga", 0.1667, 0.8333, 0.3405], ["Ga", 0.0, 0.0, 0.3405], ["Ga", 0.1667, 0.3333, 0.3405], ["Ga", 0.3333, 0.6667, 0.3405], ["Ga", 0.3333, 0.1667, 0.3405], ["Ga", 0.5, 0.5, 0.3405], ["Ga", 0.6667, 0.8333, 0.3405], ["Ga", 0.5, 0.0, 0.3405], ["Ga", 0.6667, 0.3333, 0.3405], ["Ga", 0.8333, 0.6667, 0.3405], ["Ga", 0.8333, 0.1667, 0.3405], ["N", 0.1667, 0.6667, 0.3282], ["N", 0.3333, 1.0, 0.3282], ["N", 0.1667, 0.1667, 0.3282], ["N", 0.3333, 0.5, 0.3282], ["N", 0.5, 0.8333, 0.3282], ["N", 0.5, 0.3333, 0.3282], ["N", 0.6667, 0.6667, 0.3282], ["N", 0.8333, 1.0, 0.3282], ["N", 0.6667, 0.1667, 0.3282], ["N", 0.8333, 0.5, 0.3282], ["N", 0.0, 0.8333, 0.3282], ["N", 1.0, 0.3333, 0.3282], ["H", 0.3333, 1.0, 0.3085], ["H", 0.1667, 0.1667, 0.3085], ["H", 0.3333, 0.5, 0.3085], ["H", 0.5, 0.8333, 0.3085], ["H", 0.6667, 0.6667, 0.3085], ["H", 0.6667, 0.1667, 0.3085], ["H", 0.8333, 0.5, 0.3085], ["H", 0.0, 0.8333, 0.3085], ["H", 1.0, 0.3333, 0.3085], ["Ga", 0.9998, 0.5, 0.999], ["Ga", 0.1703, 0.8427, 0.9984], ["Ga", 0.9954, 0.9993, 0.0067], ["Ga", 0.1685, 0.3334, 0.0104], ["Ga", 0.3296, 0.6729, 0.9969], ["Ga", 0.3355, 0.1739, 0.999], ["Ga", 0.5018, 0.4991, 0.0006], ["Ga", 0.6615, 0.829, 0.9992], ["Ga", 0.5073, 0.0088, 0.9958], ["Ga", 0.672, 0.3347, 0.0067], ["Ga", 0.8342, 0.6695, 0.9993], ["Ga", 0.8502, 0.1683, 0.9983], ["N", 0.1637, 0.6709, 0.0115], ["N", 0.3403, 0.0092, 0.0111], ["N", 0.1659, 0.1635, 0.014], ["N", 0.3365, 0.5036, 0.0121], ["N", 0.4985, 0.8373, 0.0106], ["N", 0.5037, 0.3342, 0.0133], ["N", 0.6662, 0.666, 0.013], ["N", 0.8266, 0.9947, 0.0133], ["N", 0.6796, 0.1698, 0.0112], ["N", 0.8362, 0.5053, 0.0126], ["N", 0.9991, 0.8338, 0.0128], ["N", 0.003, 0.3369, 0.0141], ["Ga", 0.1668, 0.6675, 0.0491], ["Ga", 0.3349, 0.0006, 0.0489], ["Ga", 0.1678, 0.1646, 0.0523], ["Ga", 0.3375, 0.5051, 0.0507], ["Ga", 0.4995, 0.8342, 0.0487], ["Ga", 0.4993, 0.3334, 0.051], ["Ga", 0.6676, 0.6675, 0.05], ["Ga", 0.8302, 0.9988, 0.0509], ["Ga", 0.6673, 0.164, 0.0499], ["Ga", 0.8355, 0.5026, 0.0507], ["Ga", 0.0003, 0.8311, 0.0506], ["Ga", 0.9968, 0.3338, 0.0514], ["N", 0.0, 0.5, 0.0624], ["N", 0.1667, 0.8333, 0.0624], ["N", 0.0, 0.0, 0.0624], ["N", 0.1667, 0.3333, 0.0624], ["N", 0.3333, 0.6667, 0.0624], ["N", 0.3333, 0.1667, 0.0624], ["N", 0.5, 0.5, 0.0624], ["N", 0.6667, 0.8333, 0.0624], ["N", 0.5, 0.0, 0.0624], ["N", 0.6667, 0.3333, 0.0624], ["N", 0.8333, 0.6667, 0.0624], ["N", 0.8333, 0.1667, 0.0624], ["Ga", 0.0, 0.5, 0.1001], ["Ga", 0.1667, 0.8333, 0.1001], ["Ga", 0.0, 0.0, 0.1001], ["Ga", 0.1667, 0.3333, 0.1001], ["Ga", 0.3333, 0.6667, 0.1001], ["Ga", 0.3333, 0.1667, 0.1001], ["Ga", 0.5, 0.5, 0.1001], ["Ga", 0.6667, 0.8333, 0.1001], ["Ga", 0.5, 0.0, 0.1001], ["Ga", 0.6667, 0.3333, 0.1001], ["Ga", 0.8333, 0.6667, 0.1001], ["Ga", 0.8333, 0.1667, 0.1001], ["N", 0.1667, 0.6667, 0.1124], ["N", 0.3333, 1.0, 0.1124], ["N", 0.1667, 0.1667, 0.1124], ["N", 0.3333, 0.5, 0.1124], ["N", 0.5, 0.8333, 0.1124], ["N", 0.5, 0.3333, 0.1124], ["N", 0.6667, 0.6667, 0.1124], ["N", 0.8333, 1.0, 0.1124], ["N", 0.6667, 0.1667, 0.1124], ["N", 0.8333, 0.5, 0.1124], ["N", 0.0, 0.8333, 0.1124], ["N", 1.0, 0.3333, 0.1124], ["Ga", 0.1667, 0.6667, 0.1502], ["Ga", 0.3333, 1.0, 0.1502], ["Ga", 0.1667, 0.1667, 0.1502], ["Ga", 0.3333, 0.5, 0.1502], ["Ga", 0.5, 0.8333, 0.1502], ["Ga", 0.5, 0.3333, 0.1502], ["Ga", 0.6667, 0.6667, 0.1502], ["Ga", 0.8333, 1.0, 0.1502], ["Ga", 0.6667, 0.1667, 0.1502], ["Ga", 0.8333, 0.5, 0.1502], ["Ga", 0.0, 0.8333, 0.1502], ["Ga", 1.0, 0.3333, 0.1502], ["N", 0.0, 0.5, 0.1625], ["N", 0.1667, 0.8333, 0.1625], ["N", 0.0, 0.0, 0.1625], ["N", 0.1667, 0.3333, 0.1625], ["N", 0.3333, 0.6667, 0.1625], ["N", 0.3333, 0.1667, 0.1625], ["N", 0.5, 0.5, 0.1625], ["N", 0.6667, 0.8333, 0.1625], ["N", 0.5, 0.0, 0.1625], ["N", 0.6667, 0.3333, 0.1625], ["N", 0.8333, 0.6667, 0.1625], ["N", 0.8333, 0.1667, 0.1625], ["Ga", 0.0, 0.5, 0.2002], ["Ga", 0.1667, 0.8333, 0.2002], ["Ga", 0.0, 0.0, 0.2002], ["Ga", 0.1667, 0.3333, 0.2002], ["Ga", 0.3333, 0.6667, 0.2002], ["Ga", 0.3333, 0.1667, 0.2002], ["Ga", 0.5, 0.5, 0.2002], ["Ga", 0.6667, 0.8333, 0.2002], ["Ga", 0.5, 0.0, 0.2002], ["Ga", 0.6667, 0.3333, 0.2002], ["Ga", 0.8333, 0.6667, 0.2002], ["Ga", 0.8333, 0.1667, 0.2002], ["N", 0.1667, 0.6667, 0.2126], ["N", 0.3333, 1.0, 0.2126], ["N", 0.1667, 0.1667, 0.2126], ["N", 0.3333, 0.5, 0.2126], ["N", 0.5, 0.8333, 0.2126], ["N", 0.5, 0.3333, 0.2126], ["N", 0.6667, 0.6667, 0.2126], ["N", 0.8333, 1.0, 0.2126], ["N", 0.6667, 0.1667, 0.2126], ["N", 0.8333, 0.5, 0.2126], ["N", 0.0, 0.8333, 0.2126], ["N", 1.0, 0.3333, 0.2126], ["H", 0.3333, 1.0, 0.2322], ["H", 0.1667, 0.1667, 0.2322], ["H", 0.3333, 0.5, 0.2322], ["H", 0.5, 0.8333, 0.2322], ["H", 0.6667, 0.6667, 0.2322], ["H", 0.6667, 0.1667, 0.2322], ["H", 0.8333, 0.5, 0.2322], ["H", 0.0, 0.8333, 0.2322], ["H", 1.0, 0.3333, 0.2322], ["O", 0.4695, 0.6797, 0.7023], ["O", 0.3572, 0.2528, 0.7877], ["Ba", 0.6982, 0.5519, 0.667], ["Ba", 0.0698, 0.4015, 0.6045], ["O", 0.204, 0.0828, 0.6278], ["Ba", 0.6189, 0.1016, 0.8767], ["O", 0.6654, 0.7946, 0.9644], ["Ba", 0.5065, 0.6759, 0.8485], ["O", 0.0426, 0.6242, 0.7478], ["O", 0.4931, 0.6265, 0.8983], ["Be", 0.0944, 0.6981, 0.6569], ["Ba", 0.396, 0.235, 0.7149], ["O", 0.4761, 0.0508, 0.721], ["O", 0.8662, 0.1434, 0.5771], ["O", 0.3788, 0.9343, 0.8957], ["O", 0.3338, 0.2477, 0.9675], ["Be", 0.0471, 0.7502, 0.7621], ["O", 0.9241, 0.7777, 0.7568], ["O", 0.5309, 0.9088, 0.6375], ["Ba", 0.7767, 0.5018, 0.7516], ["O", 0.5548, 0.5213, 0.7289], ["O", 0.8159, 0.6707, 0.9638], ["O", 0.1839, 0.1164, 0.8684], ["O", 0.3658, 0.5708, 0.8056], ["O", 0.0626, 0.3631, 0.8594], ["Ba", 0.6072, 0.7646, 0.595], ["O", 0.7464, 0.0129, 0.9075], ["Ba", 0.3138, 0.4121, 0.7605], ["Ba", 0.9151, 0.0036, 0.8668], ["Ba", 0.2624, 0.8149, 0.6035], ["O", 0.6123, 0.8107, 0.7931], ["O", 0.4806, 0.3319, 0.9237], ["O", 0.3311, 0.4565, 0.6185], ["Ba", 0.0332, 0.67, 0.9366], ["Be", 0.6353, 0.0933, 0.721], ["Be", 0.9929, 0.3614, 0.8858], ["O", 0.1925, 0.8572, 0.6514], ["Ba", 0.8094, 0.5591, 0.6023], ["Ba", 0.1932, 0.2755, 0.6617], ["Be", 0.6689, 0.6557, 0.9621], ["O", 0.9781, 0.6448, 0.6781], ["Ba", 0.0243, 0.0382, 0.5951], ["Ba", 0.2136, 0.6375, 0.7126], ["O", 0.9951, 0.8308, 0.9063], ["Ba", 0.4916, 0.0655, 0.6684], ["Ba", 0.1672, 0.8941, 0.87], ["O", 0.9257, 0.1548, 0.9678], ["O", 0.1255, 0.5954, 0.6414], ["Ba", 0.4891, 0.8042, 0.9271], ["Ba", 0.9044, 0.3722, 0.6686], ["Ba", 0.9569, 0.1863, 0.7265], ["Ba", 0.1447, 0.5823, 0.7891], ["Ba", 0.6815, 0.1431, 0.6062], ["Ba", 0.4026, 0.6473, 0.6527], ["Ba", 0.7963, 0.2389, 0.9346], ["Ba", 0.8964, 0.9461, 0.9365], ["Ba", 0.4342, 0.9552, 0.766], ["Be", 0.4604, 0.6974, 0.7878], ["Ba", 0.7703, 0.9617, 0.6619], ["O", 0.4984, 0.5106, 0.5772], ["Ba", 0.1858, 0.2923, 0.826], ["O", 0.4896, 0.966, 0.5773], ["O", 0.9626, 0.4499, 0.9656], ["O", 0.1028, 0.398, 0.6992], ["Be", 0.3443, 0.4813, 0.5874], ["O", 0.2066, 0.9977, 0.5665], ["O", 0.6801, 0.1729, 0.8307], ["O", 0.6531, 0.3307, 0.641], ["O", 0.1668, 0.8348, 0.7815], ["Be", 0.4826, 0.5474, 0.7046], ["O", 0.3807, 0.7033, 0.7629], ["Ba", 0.3429, 0.0591, 0.9341], ["O", 0.055, 0.3162, 0.7843], ["O", 0.0582, 0.3544, 0.9117], ["Be", 0.2054, 0.0026, 0.6517], ["O", 0.1561, 0.8762, 0.965], ["O", 0.4411, 0.4451, 0.6818], ["O", 0.1702, 0.1526, 0.7353], ["O", 0.4836, 0.4391, 0.8539], ["O", 0.8457, 0.3578, 0.8864], ["O", 0.6566, 0.3298, 0.5788], ["O", 0.3301, 0.6233, 0.5788], ["Ba", 0.0478, 0.8834, 0.7068], ["Be", 0.4592, 0.3643, 0.9507], ["Ba", 0.8803, 0.4064, 0.8377], ["Ba", 0.4336, 0.2899, 0.6073], ["O", 0.7818, 0.5, 0.7991], ["O", 0.3007, 0.6511, 0.9629], ["O", 0.6954, 0.0747, 0.7472], ["O", 0.9549, 0.0252, 0.8177], ["Ba", 0.7977, 0.1, 0.7952], ["Ba", 0.5422, 0.3221, 0.8189], ["Ba", 0.1174, 0.0386, 0.7786], ["O", 0.5339, 0.0481, 0.9619], ["O", 0.9418, 0.196, 0.6397], ["O", 0.2476, 0.0826, 0.6778], ["O", 0.2159, 0.3271, 0.5754], ["O", 0.0076, 0.5615, 0.5782], ["Ba", 0.6792, 0.5679, 0.8909], ["O", 0.7641, 0.7477, 0.8546], ["Ba", 0.3035, 0.3537, 0.8902], ["O", 0.6952, 0.7171, 0.6357], ["Ba", 0.1713, 0.3959, 0.9514], ["Ba", 0.8065, 0.7521, 0.8069], ["Ba", 0.6602, 0.8022, 0.7367], ["O", 0.7213, 0.147, 0.6958], ["O", 0.839, 0.7611, 0.574], ["O", 0.533, 0.5099, 0.9652], ["O", 0.8618, 0.9346, 0.7043]]}, "structure_after_r2scan": {"lattice_angstrom": [[9.567, 5.524, 0.0], [-9.567, 5.524, 0.0], [0.0, 0.0, 51.887]], "sites_fractional": [["Ga", 0.9999, 0.5131, 0.544], ["Ga", 0.1689, 0.849, 0.5386], ["Ga", 0.0148, 0.9947, 0.5376], ["Ga", 0.1702, 0.335, 0.5409], ["Ga", 0.3322, 0.6601, 0.5433], ["Ga", 0.3158, 0.1504, 0.539], ["Ga", 0.4943, 0.4944, 0.5415], ["Ga", 0.6717, 0.8328, 0.5331], ["Ga", 0.5015, 0.9988, 0.5425], ["Ga", 0.6636, 0.3306, 0.5437], ["Ga", 0.8315, 0.6771, 0.5418], ["Ga", 0.8409, 0.1678, 0.5433], ["N", 0.1722, 0.6766, 0.5304], ["N", 0.342, 0.0015, 0.5266], ["N", 0.1639, 0.1703, 0.526], ["N", 0.3336, 0.5005, 0.5276], ["N", 0.501, 0.8304, 0.5292], ["N", 0.4915, 0.324, 0.5301], ["N", 0.6608, 0.6602, 0.5273], ["N", 0.8429, 0.0001, 0.5286], ["N", 0.6714, 0.1658, 0.53], ["N", 0.8284, 0.5038, 0.5303], ["N", 0.9968, 0.8253, 0.5255], ["N", 0.0026, 0.3421, 0.5305], ["Ga", 0.1672, 0.6673, 0.4919], ["Ga", 0.3351, 0.0004, 0.4899], ["Ga", 0.1671, 0.1686, 0.4894], ["Ga", 0.3335, 0.5003, 0.4909], ["Ga", 0.4971, 0.8326, 0.4909], ["Ga", 0.4993, 0.332, 0.4918], ["Ga", 0.6659, 0.6633, 0.4899], ["Ga", 0.8366, 0.003, 0.4902], ["Ga", 0.6674, 0.167, 0.4922], ["Ga", 0.8328, 0.5003, 0.4923], ["Ga", 0.9991, 0.8314, 0.4891], ["Ga", 0.0007, 0.3354, 0.4922], ["N", 0.0, 0.5, 0.4784], ["N", 0.1667, 0.8333, 0.4784], ["N", 0.0, 0.0, 0.4784], ["N", 0.1667, 0.3333, 0.4784], ["N", 0.3333, 0.6667, 0.4784], ["N", 0.3333, 0.1667, 0.4784], ["N", 0.5, 0.5, 0.4784], ["N", 0.6667, 0.8333, 0.4784], ["N", 0.5, 0.0, 0.4784], ["N", 0.6667, 0.3333, 0.4784], ["N", 0.8333, 0.6667, 0.4784], ["N", 0.8333, 0.1667, 0.4784], ["Ga", 0.0, 0.5, 0.4406], ["Ga", 0.1667, 0.8333, 0.4406], ["Ga", 0.0, 0.0, 0.4406], ["Ga", 0.1667, 0.3333, 0.4406], ["Ga", 0.3333, 0.6667, 0.4406], ["Ga", 0.3333, 0.1667, 0.4406], ["Ga", 0.5, 0.5, 0.4406], ["Ga", 0.6667, 0.8333, 0.4406], ["Ga", 0.5, 0.0, 0.4406], ["Ga", 0.6667, 0.3333, 0.4406], ["Ga", 0.8333, 0.6667, 0.4406], ["Ga", 0.8333, 0.1667, 0.4406], ["N", 0.1667, 0.6667, 0.4283], ["N", 0.3333, 1.0, 0.4283], ["N", 0.1667, 0.1667, 0.4283], ["N", 0.3333, 0.5, 0.4283], ["N", 0.5, 0.8333, 0.4283], ["N", 0.5, 0.3333, 0.4283], ["N", 0.6667, 0.6667, 0.4283], ["N", 0.8333, 1.0, 0.4283], ["N", 0.6667, 0.1667, 0.4283], ["N", 0.8333, 0.5, 0.4283], ["N", 0.0, 0.8333, 0.4283], ["N", 1.0, 0.3333, 0.4283], ["Ga", 0.1667, 0.6667, 0.3906], ["Ga", 0.3333, 1.0, 0.3906], ["Ga", 0.1667, 0.1667, 0.3906], ["Ga", 0.3333, 0.5, 0.3906], ["Ga", 0.5, 0.8333, 0.3906], ["Ga", 0.5, 0.3333, 0.3906], ["Ga", 0.6667, 0.6667, 0.3906], ["Ga", 0.8333, 1.0, 0.3906], ["Ga", 0.6667, 0.1667, 0.3906], ["Ga", 0.8333, 0.5, 0.3906], ["Ga", 0.0, 0.8333, 0.3906], ["Ga", 1.0, 0.3333, 0.3906], ["N", 0.0, 0.5, 0.3782], ["N", 0.1667, 0.8333, 0.3782], ["N", 0.0, 0.0, 0.3782], ["N", 0.1667, 0.3333, 0.3782], ["N", 0.3333, 0.6667, 0.3782], ["N", 0.3333, 0.1667, 0.3782], ["N", 0.5, 0.5, 0.3782], ["N", 0.6667, 0.8333, 0.3782], ["N", 0.5, 0.0, 0.3782], ["N", 0.6667, 0.3333, 0.3782], ["N", 0.8333, 0.6667, 0.3782], ["N", 0.8333, 0.1667, 0.3782], ["Ga", 0.0, 0.5, 0.3405], ["Ga", 0.1667, 0.8333, 0.3405], ["Ga", 0.0, 0.0, 0.3405], ["Ga", 0.1667, 0.3333, 0.3405], ["Ga", 0.3333, 0.6667, 0.3405], ["Ga", 0.3333, 0.1667, 0.3405], ["Ga", 0.5, 0.5, 0.3405], ["Ga", 0.6667, 0.8333, 0.3405], ["Ga", 0.5, 0.0, 0.3405], ["Ga", 0.6667, 0.3333, 0.3405], ["Ga", 0.8333, 0.6667, 0.3405], ["Ga", 0.8333, 0.1667, 0.3405], ["N", 0.1667, 0.6667, 0.3282], ["N", 0.3333, 1.0, 0.3282], ["N", 0.1667, 0.1667, 0.3282], ["N", 0.3333, 0.5, 0.3282], ["N", 0.5, 0.8333, 0.3282], ["N", 0.5, 0.3333, 0.3282], ["N", 0.6667, 0.6667, 0.3282], ["N", 0.8333, 1.0, 0.3282], ["N", 0.6667, 0.1667, 0.3282], ["N", 0.8333, 0.5, 0.3282], ["N", 0.0, 0.8333, 0.3282], ["N", 1.0, 0.3333, 0.3282], ["H", 0.3333, 1.0, 0.3085], ["H", 0.1667, 0.1667, 0.3085], ["H", 0.3333, 0.5, 0.3085], ["H", 0.5, 0.8333, 0.3085], ["H", 0.6667, 0.6667, 0.3085], ["H", 0.6667, 0.1667, 0.3085], ["H", 0.8333, 0.5, 0.3085], ["H", 0.0, 0.8333, 0.3085], ["H", 1.0, 0.3333, 0.3085], ["Ga", 0.9995, 0.4955, 0.9981], ["Ga", 0.1652, 0.843, 0.9975], ["Ga", 0.9928, 0.0136, 0.0006], ["Ga", 0.1667, 0.3294, 0.008], ["Ga", 0.326, 0.6705, 0.9971], ["Ga", 0.334, 0.1731, 0.9991], ["Ga", 0.5005, 0.4974, 0.0001], ["Ga", 0.6603, 0.8268, 0.9991], ["Ga", 0.5067, 0.0051, 0.9962], ["Ga", 0.673, 0.3352, 0.006], ["Ga", 0.8353, 0.6716, 0.9995], ["Ga", 0.8521, 0.1639, 0.0005], ["N", 0.16, 0.6701, 0.0111], ["N", 0.3392, 0.0071, 0.0106], ["N", 0.1675, 0.1635, 0.0143], ["N", 0.3344, 0.5015, 0.0115], ["N", 0.496, 0.8335, 0.0107], ["N", 0.5042, 0.3337, 0.013], ["N", 0.6643, 0.6632, 0.0129], ["N", 0.8199, 0.9892, 0.0145], ["N", 0.6797, 0.1696, 0.011], ["N", 0.838, 0.5052, 0.0123], ["N", 0.9977, 0.8431, 0.0113], ["N", 0.0032, 0.3356, 0.0143], ["Ga", 0.1659, 0.6677, 0.0487], ["Ga", 0.3342, 0.0002, 0.0486], ["Ga", 0.1666, 0.1637, 0.0515], ["Ga", 0.336, 0.5036, 0.0502], ["Ga", 0.4997, 0.8336, 0.0486], ["Ga", 0.4992, 0.3333, 0.0507], ["Ga", 0.6673, 0.6673, 0.0499], ["Ga", 0.8311, 0.9975, 0.0509], ["Ga", 0.6676, 0.1642, 0.0498], ["Ga", 0.836, 0.503, 0.0503], ["Ga", 0.0002, 0.8348, 0.0491], ["Ga", 0.9983, 0.3341, 0.0514], ["N", 0.0, 0.5, 0.0624], ["N", 0.1667, 0.8333, 0.0624], ["N", 0.0, 0.0, 0.0624], ["N", 0.1667, 0.3333, 0.0624], ["N", 0.3333, 0.6667, 0.0624], ["N", 0.3333, 0.1667, 0.0624], ["N", 0.5, 0.5, 0.0624], ["N", 0.6667, 0.8333, 0.0624], ["N", 0.5, 0.0, 0.0624], ["N", 0.6667, 0.3333, 0.0624], ["N", 0.8333, 0.6667, 0.0624], ["N", 0.8333, 0.1667, 0.0624], ["Ga", 0.0, 0.5, 0.1001], ["Ga", 0.1667, 0.8333, 0.1001], ["Ga", 0.0, 0.0, 0.1001], ["Ga", 0.1667, 0.3333, 0.1001], ["Ga", 0.3333, 0.6667, 0.1001], ["Ga", 0.3333, 0.1667, 0.1001], ["Ga", 0.5, 0.5, 0.1001], ["Ga", 0.6667, 0.8333, 0.1001], ["Ga", 0.5, 0.0, 0.1001], ["Ga", 0.6667, 0.3333, 0.1001], ["Ga", 0.8333, 0.6667, 0.1001], ["Ga", 0.8333, 0.1667, 0.1001], ["N", 0.1667, 0.6667, 0.1124], ["N", 0.3333, 1.0, 0.1124], ["N", 0.1667, 0.1667, 0.1124], ["N", 0.3333, 0.5, 0.1124], ["N", 0.5, 0.8333, 0.1124], ["N", 0.5, 0.3333, 0.1124], ["N", 0.6667, 0.6667, 0.1124], ["N", 0.8333, 1.0, 0.1124], ["N", 0.6667, 0.1667, 0.1124], ["N", 0.8333, 0.5, 0.1124], ["N", 0.0, 0.8333, 0.1124], ["N", 1.0, 0.3333, 0.1124], ["Ga", 0.1667, 0.6667, 0.1502], ["Ga", 0.3333, 1.0, 0.1502], ["Ga", 0.1667, 0.1667, 0.1502], ["Ga", 0.3333, 0.5, 0.1502], ["Ga", 0.5, 0.8333, 0.1502], ["Ga", 0.5, 0.3333, 0.1502], ["Ga", 0.6667, 0.6667, 0.1502], ["Ga", 0.8333, 1.0, 0.1502], ["Ga", 0.6667, 0.1667, 0.1502], ["Ga", 0.8333, 0.5, 0.1502], ["Ga", 0.0, 0.8333, 0.1502], ["Ga", 1.0, 0.3333, 0.1502], ["N", 0.0, 0.5, 0.1625], ["N", 0.1667, 0.8333, 0.1625], ["N", 0.0, 0.0, 0.1625], ["N", 0.1667, 0.3333, 0.1625], ["N", 0.3333, 0.6667, 0.1625], ["N", 0.3333, 0.1667, 0.1625], ["N", 0.5, 0.5, 0.1625], ["N", 0.6667, 0.8333, 0.1625], ["N", 0.5, 0.0, 0.1625], ["N", 0.6667, 0.3333, 0.1625], ["N", 0.8333, 0.6667, 0.1625], ["N", 0.8333, 0.1667, 0.1625], ["Ga", 0.0, 0.5, 0.2002], ["Ga", 0.1667, 0.8333, 0.2002], ["Ga", 0.0, 0.0, 0.2002], ["Ga", 0.1667, 0.3333, 0.2002], ["Ga", 0.3333, 0.6667, 0.2002], ["Ga", 0.3333, 0.1667, 0.2002], ["Ga", 0.5, 0.5, 0.2002], ["Ga", 0.6667, 0.8333, 0.2002], ["Ga", 0.5, 0.0, 0.2002], ["Ga", 0.6667, 0.3333, 0.2002], ["Ga", 0.8333, 0.6667, 0.2002], ["Ga", 0.8333, 0.1667, 0.2002], ["N", 0.1667, 0.6667, 0.2126], ["N", 0.3333, 1.0, 0.2126], ["N", 0.1667, 0.1667, 0.2126], ["N", 0.3333, 0.5, 0.2126], ["N", 0.5, 0.8333, 0.2126], ["N", 0.5, 0.3333, 0.2126], ["N", 0.6667, 0.6667, 0.2126], ["N", 0.8333, 1.0, 0.2126], ["N", 0.6667, 0.1667, 0.2126], ["N", 0.8333, 0.5, 0.2126], ["N", 0.0, 0.8333, 0.2126], ["N", 1.0, 0.3333, 0.2126], ["H", 0.3333, 1.0, 0.2322], ["H", 0.1667, 0.1667, 0.2322], ["H", 0.3333, 0.5, 0.2322], ["H", 0.5, 0.8333, 0.2322], ["H", 0.6667, 0.6667, 0.2322], ["H", 0.6667, 0.1667, 0.2322], ["H", 0.8333, 0.5, 0.2322], ["H", 0.0, 0.8333, 0.2322], ["H", 1.0, 0.3333, 0.2322], ["O", 0.4485, 0.6408, 0.7024], ["O", 0.3341, 0.216, 0.7867], ["Ba", 0.6867, 0.5354, 0.6689], ["Ba", 0.063, 0.392, 0.6052], ["O", 0.2104, 0.078, 0.6279], ["Ba", 0.596, 0.061, 0.8772], ["O", 0.6693, 0.7937, 0.9643], ["Ba", 0.4435, 0.6321, 0.8492], ["O", 0.9908, 0.5764, 0.7458], ["O", 0.4293, 0.5783, 0.9008], ["Be", 0.076, 0.6734, 0.6563], ["Ba", 0.3727, 0.1928, 0.7167], ["O", 0.4437, 0.9988, 0.7186], ["O", 0.8588, 0.1427, 0.5773], ["O", 0.351, 0.9055, 0.897], ["O", 0.334, 0.242, 0.967], ["Be", 0.0048, 0.7078, 0.7598], ["O", 0.8799, 0.7361, 0.758], ["O", 0.5063, 0.8862, 0.6356], ["Ba", 0.7321, 0.4622, 0.7543], ["O", 0.5266, 0.4805, 0.73], ["O", 0.8116, 0.6598, 0.9642], ["O", 0.1584, 0.0717, 0.8645], ["O", 0.3154, 0.5283, 0.8053], ["O", 0.0351, 0.3064, 0.8603], ["Ba", 0.6002, 0.7547, 0.5966], ["O", 0.7253, 0.9822, 0.9085], ["Ba", 0.2824, 0.3731, 0.7592], ["Ba", 0.8895, 0.9798, 0.8639], ["Ba", 0.2604, 0.7976, 0.6045], ["O", 0.5597, 0.772, 0.7921], ["O", 0.4819, 0.3218, 0.9238], ["O", 0.3266, 0.4536, 0.6177], ["Ba", 0.0137, 0.6572, 0.937], ["Be", 0.6056, 0.0519, 0.7198], ["Be", 0.971, 0.298, 0.8874], ["O", 0.1554, 0.8294, 0.648], ["Ba", 0.8091, 0.5573, 0.6031], ["Ba", 0.1763, 0.2484, 0.6652], ["Be", 0.6688, 0.6527, 0.9624], ["O", 0.9587, 0.6159, 0.6771], ["Ba", 0.0087, 0.0364, 0.6003], ["Ba", 0.1922, 0.6078, 0.7145], ["O", 0.9459, 0.7846, 0.9041], ["Ba", 0.4701, 0.044, 0.6676], ["Ba", 0.14, 0.8542, 0.8707], ["O", 0.9665, 0.1321, 0.9748], ["O", 0.1212, 0.5751, 0.6429], ["Ba", 0.4778, 0.7874, 0.9274], ["Ba", 0.8896, 0.3492, 0.6694], ["Ba", 0.9291, 0.1523, 0.7278], ["Ba", 0.0902, 0.5311, 0.7869], ["Ba", 0.6702, 0.1379, 0.6059], ["Ba", 0.3863, 0.6247, 0.6539], ["Ba", 0.7915, 0.2139, 0.9354], ["Ba", 0.9001, 0.9454, 0.933], ["Ba", 0.4041, 0.9098, 0.7652], ["Be", 0.4091, 0.6528, 0.787], ["Ba", 0.7471, 0.9394, 0.6628], ["O", 0.4931, 0.5057, 0.5767], ["Ba", 0.1601, 0.2569, 0.8234], ["O", 0.4729, 0.9708, 0.5768], ["O", 0.9631, 0.4321, 0.9651], ["O", 0.0822, 0.365, 0.7001], ["Be", 0.3389, 0.4768, 0.5868], ["O", 0.1646, 0.9987, 0.5626], ["O", 0.6614, 0.1457, 0.8325], ["O", 0.6541, 0.3264, 0.6402], ["O", 0.1407, 0.7978, 0.7752], ["Be", 0.4594, 0.5075, 0.7052], ["O", 0.3314, 0.6501, 0.7611], ["Ba", 0.3509, 0.0507, 0.9354], ["O", 0.0195, 0.2703, 0.7808], ["O", 0.0324, 0.2722, 0.9126], ["Be", 0.1879, 0.9808, 0.6508], ["O", 0.1506, 0.8701, 0.9637], ["O", 0.4238, 0.4056, 0.6824], ["O", 0.1399, 0.1104, 0.734], ["O", 0.4512, 0.4082, 0.8529], ["O", 0.8306, 0.3064, 0.8893], ["O", 0.6558, 0.3302, 0.5786], ["O", 0.3285, 0.6212, 0.5781], ["Ba", 0.0238, 0.8525, 0.7067], ["Be", 0.4599, 0.3584, 0.9504], ["Ba", 0.861, 0.3762, 0.8416], ["Ba", 0.4326, 0.2927, 0.6091], ["O", 0.7602, 0.4656, 0.8029], ["O", 0.2951, 0.6469, 0.9631], ["O", 0.6646, 0.0324, 0.746], ["O", 0.9159, 0.9792, 0.8152], ["Ba", 0.7627, 0.0627, 0.7948], ["Ba", 0.5133, 0.2813, 0.8202], ["Ba", 0.0875, 0.9962, 0.7782], ["O", 0.5396, 0.0395, 0.9622], ["O", 0.9316, 0.1653, 0.6383], ["O", 0.2266, 0.0489, 0.6781], ["O", 0.2091, 0.3265, 0.5749], ["O", 0.0068, 0.5562, 0.5782], ["Ba", 0.6473, 0.5618, 0.8918], ["O", 0.7004, 0.7319, 0.855], ["Ba", 0.2807, 0.302, 0.889], ["O", 0.6842, 0.701, 0.6363], ["Ba", 0.1929, 0.4022, 0.9473], ["Ba", 0.7517, 0.7102, 0.8082], ["Ba", 0.6352, 0.7652, 0.7373], ["O", 0.6959, 0.1176, 0.6951], ["O", 0.8323, 0.7568, 0.5735], ["O", 0.5297, 0.5073, 0.9643], ["O", 0.8338, 0.8992, 0.7037]]}, "definitions": "The barrier for holes is the channel's valence edge less the insulator's, and that for electrons is the insulator's conduction edge less the channel's. By our own rule, the glass's valence edge passes over one filled level for every 20 anions, which in oxides usually puts it 0.2 to 0.7 eV under the highest, and with nitrogen can put it further. Its conduction edge passes over up to as many empty levels that are spread over fewer than ten atoms.", "run_times": ["r²SCAN and HSE06 on the channel's crystal (4 atoms): 11 s on 16 vCPUs (Intel Xeon).", "melt, quench and vibrations of the glass with PET-MAD, 6 runs (100 atoms): 1,616 to 1,736 s each on 4 vCPUs (AMD EPYC).", "r²SCAN relaxation of the glass in the DFT code, 6 runs (100 atoms): 328 to 1,529 s each on 16 vCPUs (AMD EPYC, Intel Xeon).", "levels of the glass in the DFT code, once with HSE06 and twice with dielectric-dependent PBE0, 6 runs (100 atoms): 386 to 642 s each on 16 vCPUs (AMD EPYC, Intel Xeon).", "melt and quench of the insulator on the channel with PET-MAD, 10 runs (277 atoms): 682 to 1,529 s each on 16 vCPUs (AMD EPYC, Intel Xeon).", "r²SCAN relaxation of the stack in the DFT code, 10 runs (367 atoms): 481 to 1,798 s each on 16 vCPUs (AMD EPYC, Intel Xeon)."]}